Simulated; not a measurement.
{"formula": "BiMnWO6", "space_group": "Cc", "property": "band gap", "method": {"name": "HSE06, without phonons or spin–orbit coupling, but for the values that name the coupling", "program": "dft", "known_error": "In our tests on 44 magnetic insulators of 3d metals, HSE06 missed the measured gap, mostly an edge of absorption, by 0.7 eV on average, and was usually too wide."}, "notes": ["The least direct gap is taken within one spin.", "HSE06's band edges were sought on its k-mesh, at points where the ground state's bands lie at or near their edges, and where its own levels pointed to a narrower gap. So a place that symmetry doesn't fix is usually taken from those bands, and is only rough.", "Excitations within a partly filled d shell can absorb light far below this gap.", "That is with the moments along c, and is only an estimate, since a magnet's band edges may be other states in the two methods.", "Coordinates of k are in the reciprocal axes of the conventional cell.", "The remaining notes are on the crystal's structure and ground state.", "r²SCAN+U can choose the wrong magnetic order, or give one to a crystal that really has none.", "With a U, an order of the d orbitals can distort a crystal far more than it really does."], "caution": "The crystal's structure or ground state is in some doubt; see the notes after the results.", "structure": {"cell": {"a": 5.125, "b": 9.182, "c": 9.994, "beta": 91.13}, "sites": [["Bi", "4a", 0, 0.0062, 0], ["Mn", "4a", 0.0066, 0.3346, 0.2725], ["W", "4a", 0.0079, 0.336, 0.7559], ["O", "4a", 0.1242, 0.4787, 0.6452], ["O", "4a", 0.1843, 0.186, 0.6688], ["O", "4a", 0.1847, 0.1939, 0.1653], ["O", "4a", 0.2948, 0.3322, 0.883], ["O", "4a", 0.3233, 0.3172, 0.3754], ["O", "4a", 0.363, 0.0024, 0.3646]], "relaxed_in": "r²SCAN+U (U = 1.7 eV on Mn and 3 eV on W)", "starting_structure": "a calculated one from the Alexandria database"}, "values": {"band_gap_eV": 2.64, "gap_type": "indirect", "valence_top_at": "Γ", "conduction_bottom_at": "near k = (0.29, 1, −0.1)", "least_direct_gap_eV": 2.72, "least_direct_gap_at": "near k = (0.29, 1, −0.1)", "band_gap_with_spin_orbit_eV": 2.57, "sizes_of_the_largest_moments_within_atomic_spheres_μB": {"Mn": 3.32}}, "ground_state": {"method": "r²SCAN+U", "program": "dft", "energy_above_hull_meV_per_atom": 47, "band_gap_eV": 1.49, "band_gap_with_spin_orbit_eV": 1.42, "magnetic_order": "ferromagnetic", "kind_of_order_is_decided_in_this_method": false}, "notes_on_the_results": {"notes": ["Both edges belong to the majority spin.", "The gap with spin–orbit coupling is HSE06's, less the 0.07 eV that the coupling takes from the gap in r²SCAN+U on this structure.", "The remaining notes are on the crystal's structure and ground state.", "The crystal's relaxation began in space group P-31c with 18 atoms in the primitive cell, and didn't keep that symmetry.", "The magnetic order is undecided, since the lowest states are too close to rank with confidence.", "The gap depends on the order: in r²SCAN+U and on the same k-points, another state, with opposed spins and no net moment, has a gap that is 0.14 eV wider."]}, "run_times": {"this_property": ["HSE06 single point with band energies (18 atoms, 32 k-points, bands at 5 k-points, spin-polarised): 86 s on 16 vCPUs (AMD EPYC)."]}}